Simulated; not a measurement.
{"formula": "ZnCoSnF6", "space_group": "P312", "property": "lattice thermal conductivity", "of": {"temperature_K": 300}, "method": {"name": "harmonic phonons by finite displacements in r²SCAN+U", "program": "Our DFT code for the forces and phonopy 4.13 for the interpolation, with our own scripts for the force constants and sums", "known_error": "In our tests of r²SCAN, 11 of 136 crystals with a measured structure had an imaginary mode, and in 7 crystals whose lowest mode was at 20i to 73i cm⁻¹, VASP's lay within 9 cm⁻¹ of it."}, "notes": ["Its magnetic state has less symmetry than its space group, as has any distortion that comes with it, which can split modes, and where it makes two kinds of one named point, the softer is listed.", "The values leave out spin–orbit coupling.", "The remaining notes are on the crystal's structure and ground state.", "In our tests on five chlorides and bromides, the gap in r²SCAN with a U was up to 1.5 eV too narrow. We have tested no fluoride, whose gap may be several eV too narrow.", "r²SCAN+U can choose the wrong magnetic order, or give one to a crystal that really has none."], "caution": "The crystal's structure or ground state is in some doubt; see the notes after the results.", "values": {"conductivity_W_per_m_K": null}, "structure": {"cell": {"a": 5.366, "c": 5.081}, "sites": [["Zn", "1a", 0, 0, 0], ["Co", "1c", "1/3", "2/3", 0], ["Sn", "1f", "2/3", "1/3", 0.5], ["F", "6l", 0.0252, 0.3317, 0.7851]], "relaxed_in": "r²SCAN+U (U = 2.3 eV on Co)", "starting_structure": "a calculated one from the Alexandria database"}, "ground_state": {"method": "r²SCAN+U", "program": "our DFT code", "energy_above_hull_meV_per_atom": 56, "magnetic_order": "antiferromagnetic", "kind_of_order_is_decided_in_this_method": false}, "notes_on_the_results": {"notes": ["No conductivity was calculated, since the Boltzmann equation needs every phonon to be real.", "There are imaginary modes at 2 of the 6 wavevectors that were calculated. The lowest calculated mode is 29i cm⁻¹ at L. It has 44% of its kinetic energy on F, 20% on Zn, 19% on Co and 17% on Sn. F moves furthest. So the crystal would distort at 0 K, unless zero-point motion prevents it. Heat can make such a structure stable, which harmonic phonons can't show.", "The remaining notes are on the crystal's structure and ground state.", "The magnetic order is undecided, since the lowest states are too close to rank with confidence.", "The gap depends on the order: in r²SCAN+U and on the same k-points, another state, with a net moment of 3.0 μB per formula unit, has a gap that is 0.09 eV narrower."]}, "run_times": {"this_property": ["Our DFT code, r²SCAN+U single point, 128 runs (spin-polarised): from 13 s (18 atoms, 64 k-points) to 91 s (36 atoms, 32 k-points) on 16 vCPUs, summing to 88 min.", "Our DFT code, PBEsol+U single point, 4 runs (18 atoms, spin-polarised): from 8 s (24 k-points, light settings) to 18 s (36 k-points) on 4 vCPUs (AMD EPYC), summing to 53 s.", "Our DFT code, PBEsol+U single point (18 atoms, 168 k-points, spin-polarised): 13 s on 16 vCPUs (AMD EPYC).", "Our DFT code, PBEsol+U search for the lowest filling of the orbitals, 2 runs (18 atoms, 12 k-points, spin-polarised, light settings): 6 to 80 s each on 4 vCPUs (AMD EPYC).", "Our DFT code, PBEsol+U relaxation (18 atoms, 36 k-points, spin-polarised, 6 steps): 16 s on 16 vCPUs (AMD EPYC).", "Our DFT code, PBEsol+U single point with band energies, 3 runs (18 atoms, 168 k-points, spin-polarised): from 14 s (bands at 10 k-points) to 33 s (bands at 109 k-points) on 16 vCPUs, summing to 67 s.", "Our DFT code, PBEsol+U DFPT permittivity and Born charges with their ground state (18 atoms, 75 k-points, 144-point k-mesh for the field's response in a reduced basis, spin-polarised): 4.1 min on 16 vCPUs (AMD EPYC).", "phonopy, phonon spectrum and thermal properties from given force constants (9 atoms): 6 s on 4 vCPUs (AMD EPYC).", "phonopy, phonon density of states from given force constants (9 atoms): 4 s on 4 vCPUs (AMD EPYC).", "Together these used 25 vCPU-hours."]}}